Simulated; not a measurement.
{"formula": "C32H24N2O2", "space_group": "C2", "property": "orbital make-up of the electronic states", "method": {"name": "r²SCAN+rVV10, with Löwdin's projections of the states", "program": "our DFT code", "known_error": "In our tests on 61 crystals, our DFT code and VASP agreed within 0.05 eV on a centre and 1 point on a share nine times in ten, but another choice of orbitals often changes a share by 10 to 60% of itself, and typically moves a centre by 0.1 eV, or by 0.3 for an early metal's d and 0.7 for a metal's p."}, "notes": ["Our DFT code projects the states on free atoms' orbitals, made orthogonal by Löwdin's method, and our own script averages over energy, so counts and shares are approximate.", "A shell's centre is the mean energy of the middle 80% of its filled states, over all its element's atoms, and its marks are the means around their 10% and 90% points. Its count includes its share of the bonds, so a formally empty shell has one too.", "What a shell has below the lowest energy that is counted, as in the 2s bands of N, O and F, is left out, so its count can be short.", "Energies are from the valence-band top, and states are counted down to −12 eV. A shell may have gaps between its marks, so its centre is a mean and needn't be a level. Weight in a distant band can pull a mark far out, and the centre too.", "The shares of the highest filled and the lowest empty state are means over any states that are degenerate with them. Those within 0.3 eV can differ, since a flatter band nearby can outweigh that state.", "The rest of the states lies in shells that aren't named, such as most elements' outer s, or in no orbital, as between the atoms.", "The remaining notes are on the crystal's structure and ground state.", "In a crystal of molecules, the gap in r²SCAN+rVV10 was typically 35 to 45% narrower than by G₀W₀ in our tests."], "structure": {"cell": {"a": 20.55, "b": 4.755, "c": 14.272, "beta": 123.76}, "sites": [["C", "4c", 0.0162, 0.011, 0.4629], ["C", "4c", 0.0293, 0.9007, 0.2604], ["C", "4c", 0.0297, 0.1494, 0.6449], ["C", "4c", 0.0701, 0.2805, 0.8191], ["C", "4c", 0.0841, 0.3016, 0.9264], ["C", "4c", 0.0851, 0.359, 0.6747], ["C", "4c", 0.1019, 0.0288, 0.2762], ["C", "4c", 0.1106, 0.4486, 0.7845], ["C", "4c", 0.1285, 0.93, 0.2114], ["C", "4c", 0.1382, 0.5, 0.9983], ["C", "4c", 0.1448, 0.2348, 0.3574], ["C", "4c", 0.1632, 0.6546, 0.8586], ["C", "4c", 0.1763, 0.6775, 0.9642], ["C", "4c", 0.1978, 0.0312, 0.2286], ["C", "4c", 0.2138, 0.3381, 0.3739], ["C", "4c", 0.2407, 0.2357, 0.31], ["H", "4c", 0.0055, 0.7982, 0.8218], ["H", "4c", 0.0454, 0.7414, 0.3246], ["H", "4c", 0.0545, 0.1677, 0.953], ["H", "4c", 0.1025, 0.4421, 0.6213], ["H", "4c", 0.0949, 0.7694, 0.1483], ["H", "4c", 0.1249, 0.3131, 0.4088], ["H", "4c", 0.152, 0.5175, 0.0832], ["H", "4c", 0.1931, 0.7927, 0.8337], ["H", "4c", 0.2174, 0.8334, 0.0222], ["H", "4c", 0.205, 0.816, 0.6751], ["H", "4c", 0.2183, 0.9511, 0.1782], ["H", "4c", 0.2469, 0.4978, 0.4373], ["O", "4c", 0.0758, 0.8728, 0.4968], ["N", "4c", 0.0204, 0.1052, 0.7327]], "relaxed_in": "r²SCAN+rVV10", "starting_structure": "a measured one from the Crystallography Open Database"}, "values": {"filled_shells": {"C 2p": {"electrons_per_atom": 2.8, "centre_eV": -4.74, "lower_mark_eV": -9.2, "upper_mark_eV": -0.8}, "H 1s": {"electrons_per_atom": 0.7, "centre_eV": -5.69, "lower_mark_eV": -9.5, "upper_mark_eV": -3.0}, "O 2p": {"electrons_per_atom": 4.5, "centre_eV": -3.83, "lower_mark_eV": -6.9, "upper_mark_eV": -0.4}, "N 2p": {"electrons_per_atom": 3.1, "centre_eV": -5.57, "lower_mark_eV": -9.9, "upper_mark_eV": -0.4}}, "shares_within_0.3_eV_of_the_valence_band_top_percent": {"C 2p": 71, "N 2p": 19, "O 2p": 7, "H 1s": 1, "the rest": 2}, "shares_within_0.3_eV_of_the_conduction_band_bottom_percent": {"C 2p": 66, "O 2p": 26, "N 2p": 4, "the rest": 4}, "shares_of_the_highest_filled_state_percent": {"C 2p": 75, "N 2p": 20, "O 2p": 3, "H 1s": 1, "the rest": 1}, "shares_of_the_lowest_empty_state_percent": {"C 2p": 67, "O 2p": 26, "N 2p": 3, "the rest": 3}}, "ground_state": {"method": "r²SCAN+rVV10", "program": "our DFT code", "energy_above_hull_meV_per_atom": 196, "magnetic_order": "none"}, "notes_on_the_results": {"notes": ["The remaining notes are on the crystal's structure and ground state.", "Its volume ends 6% smaller than in the measured structure from which it began. The calculation leaves out thermal and zero-point expansion."]}, "run_times": {"this_property": ["Our DFT code, r²SCAN+rVV10 single point with density of states (60 atoms, 6×6×6 k-mesh, 12×12×12 k-mesh for the density of states): 11 min on 16 vCPUs (AMD EPYC)."]}}